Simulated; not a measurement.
{"formula": "Mg6NiAg2", "space_group": "P-62m", "property": "plasma frequency and Fermi velocity", "method": {"name": "r²SCAN", "program": "The DFT code and BoltzTraP2 26.3.1", "known_error": "In our tests on 28 metals, its plasma frequencies missed the measured ones by 13% in the median and were mostly too high, most of all in the magnets Fe and FeSn, at 1.7 and 2.6 times the measured."}, "notes": ["BoltzTraP2 interpolated the bands from 1769 irreducible k-points. The sums over the Fermi surface are at 300 K, without spin–orbit coupling. The plasma frequency is Drude's, unscreened. All electrons are taken to have one mean free path λ, which isn't calculated. Correlations that make electrons heavier are left out."], "structure": {"cell": {"a": 7.78, "c": 3.184}, "sites": [["Mg", "3f", 0.3821, 0, 0], ["Mg", "3g", 0.7395, 0, 0.5], ["Ni", "1a", 0, 0, 0], ["Ag", "2d", "1/3", "2/3", 0.5]], "relaxed_in": "r²SCAN", "starting_structure": "a calculated one from the Alexandria database"}, "values": {"plasma_frequency_eV": 5.78, "rms_fermi_velocity_1e5_m_per_s": 7.79, "resistivity_times_mean_free_path_1e-16_ohm_m2": 12.2, "lowest_plasma_frequency_eV": 5.05, "highest_plasma_frequency_eV": 6.11, "resistivity_times_mean_free_path_along_best_axis_1e-16_ohm_m2": 11.6, "resistivity_times_mean_free_path_along_worst_axis_1e-16_ohm_m2": 13.6}, "ground_state": {"method": "r²SCAN", "program": "dft", "energy_above_hull_meV_per_atom": 35, "magnetic_order": "none"}, "notes_on_the_results": {"notes": ["The plasma frequency is 6.11 eV in the ab plane and 5.05 along c, with a root mean square of 5.78. On their own k-mesh, these sums have 0.39 states per eV and atom at the Fermi level.", "The resistivity times λ is 11.6 × 10⁻¹⁶ Ω m² in the ab plane and 13.6 along c, with a harmonic mean of 12.2."]}, "run_times": {"this_property": ["r²SCAN single point with band energies (9 atoms, 300 k-points, bands at 56 k-points): 24 s on 4 vCPUs (AMD EPYC).", "r²SCAN single point with band energies, 8 runs (9 atoms, 300 k-points): from 12 s (bands at 132 k-points) to 38 s (bands at 1,769 k-points) on 16 vCPUs (AMD EPYC), summing to 2.5 min.", "BoltzTraP2, band interpolation and Boltzmann transport, 5 runs (9 atoms): from 8 s (5 bands, 56 irreducible k-points) to 44 s (6 bands, 1,769 irreducible k-points) on 4 vCPUs (AMD EPYC), summing to 97 s.", "Together these used 48 vCPU-minutes."]}}